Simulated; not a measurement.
{"material": "amorphous SiO₂/largely crystalline HfO₂ with an oxide layer of 50% Al and 50% Ra", "family": "dipole layers between amorphous silica and largely crystalline hafnia", "design": {"dopant": "Ra", "codopant": "Al", "share": 50}, "added_cations_1e14_per_cm2": {"Al": 3.63, "Ra": 3.63}, "method": "Learned potentials made this structure. NEP89 quenched the two films, and PET-MAD relaxed them, and then, with every mass set to 25 u, melted the middle of the stack at 5000 K, held it at 3200 K for 4.5 ps, cooled it to 1400 K in 9 ps and then to 100 K, and relaxed it. r²SCAN at 500 eV (PAW, Γ point, dipole correction) then relaxed it for up to 12 steps, towards 0.12 eV/Å. Atoms tagged 0 stayed where the potentials put them, and those tagged 2 moved as one body. The undoped stacks' and crystalline oxides' values were calculated beforehand in the DFT code, with the same PAW files. A threshold shift is the vacuum step of a blank, which is the same stack with a layer of HfO₂, less this stack's.", "check_against_measurements": "This method missed its check: for six elements, differences between mean shifts were 0.32 V off, where 0.25 was allowed and predicting no change gives 0.44. That supports a large change's direction, and not its size. The other quantities are unchecked. Measured with Al alone, in other stacks: +40 mV for each 10¹⁴/cm² (Suarez-Segovia et al., IEEE Electron Device Letters), and +0.12 V for 0.56 nm of its oxide (Zheng et al., IEEE Transactions on Electron Devices, 2022). No measured shift was compared for Ra.", "limits": "There is no silicon channel, gate metal or fixed charge, and the layer was put at the interface by hand. The potentials have no explicit long-range electrostatics. PET-MAD's energies favour large dipoles more than r²SCAN's do, so it probably exaggerates differences between layers. The slab's free faces can set its gap. The melt's height is fixed by an assumed volume for each oxide, which the added thickness mostly repeats.", "note": "This is one small glass. Its step scatters from glass to glass by 0.6 to 1.2 V, depending on the layer, so only the mean of many is a prediction. A state's shares are as the DFT code divides it among the atoms, and another division would give other shares.", "zero_of_the_shifts": "The blank only adds HfO₂ to HfO₂, which should shift nothing, yet its vacuum step lies 0.26 ± 0.05 V from that of the stack with no layer, for an unknown cause. So the zero of these shifts is unsure by about that much, and those from the blank were mostly more negative than the measured ones.", "threshold_shift_of_all_cells_V": {"mean": -0.494, "standard_error": 0.077, "cells": 127, "mean_from_the_stack_with_no_layer": -0.227}, "r2SCAN": {"vacuum_step_hafnia_less_silica_eV": -0.129, "slab_gap_eV": 4.026, "highest_filled_state_shares": {"O": 0.95, "Si": 0.0, "Hf": 0.05, "Ra": 0.0, "Al": 0.0}, "lowest_empty_state_shares": {"O": 0.65, "Si": 0.21, "Hf": 0.06, "Ra": 0.05, "Al": 0.03}, "threshold_shift_V": -1.767, "largest_force_left_eV_per_angstrom": 0.099, "dopants": {"Al": {"effective_coordination_number": 4.04, "oxygen_bond_angstrom": 1.781, "share_of_its_oxygens_on_Si": 0.69, "share_of_its_oxygens_on_Hf": 0.31}, "Ra": {"effective_coordination_number": 5.96, "oxygen_bond_angstrom": 2.808, "share_of_its_oxygens_on_Si": 0.48, "share_of_its_oxygens_on_Hf": 0.52}}, "Si_O_Si_bridges": 42, "oxygens_on_one_Si": 13, "O_O_bonds": 0}, "structure_from_the_learned_potentials": {"cell_angstrom": [10.5, 10.5, 29.0], "elements": "O O O O Si Si O Si Si Si Si O O Si O O O O Si O O O Si O O O Si Si O Si Si Si Si O O O O Si O O O Si O Si O O O O Si O O O O O O Si Si O Si O O O O O Si O O O O Si O O Hf O O O O O O O O O O O O O O Hf O Hf O Hf O O Hf O O O O O Hf Hf O Hf O O O O O Hf O Hf Hf Hf O Hf O Hf O Hf O O O O O O Hf Hf Hf O Hf O O O Hf Hf Hf O O O O Hf Hf O O Ra Al Al O Ra O O Al O O Al O O O Ra O Ra", "tags": "111001101011111101001001001001000101011101111011100000110100111010100101112111121122211222112212121121212222222112221212121211122212112121121112111111111111111111", "positions_angstrom": [[2.171, 0.89, 9.872], [9.775, 3.884, 12.935], [4.029, 3.085, 15.17], [1.158, 9.436, 7.121], [10.282, 9.322, 7.927], [7.121, 5.988, 14.78], [2.503, 7.259, 12.787], [3.871, 9.848, 6.435], [1.822, 1.986, 11.045], [7.702, 5.45, 6.386], [3.607, 0.331, 9.26], [7.521, 9.649, 14.496], [1.186, 6.139, 10.807], [7.336, 7.114, 11.824], [4.056, 7.424, 10.554], [6.11, 4.734, 14.548], [6.388, 6.367, 6.187], [0.247, 1.822, 11.735], [8.786, 3.986, 8.779], [4.925, 8.612, 6.265], [10.208, 4.709, 9.13], [4.45, 1.598, 8.756], [5.206, 7.167, 6.948], [5.958, 8.567, 11.907], [5.641, 7.363, 8.513], [8.546, 9.056, 5.347], [3.091, 7.543, 14.346], [4.771, 2.083, 7.243], [7.656, 3.997, 5.652], [1.187, 4.872, 9.755], [1.164, 9.407, 5.509], [3.706, 4.853, 7.843], [9.131, 0.048, 5.75], [4.674, 5.056, 9.187], [3.899, 6.18, 6.908], [8.635, 2.976, 10.115], [9.299, 10.493, 7.38], [9.007, 1.794, 11.188], [0.228, 6.338, 13.31], [3.245, 6.045, 14.909], [9.624, 7.906, 7.466], [9.596, 9.157, 10.866], [8.687, 5.566, 14.636], [4.464, 8.857, 11.27], [4.64, 10.06, 10.212], [0.422, 7.996, 5.101], [1.735, 3.542, 10.561], [8.284, 8.237, 11.071], [5.175, 6.503, 9.779], [3.931, 3.467, 7.011], [6.352, 2.299, 7.111], [4.395, 0.877, 6.2], [0.125, 0.099, 5.043], [2.744, 9.601, 5.25], [3.425, 9.525, 12.29], [2.592, 2.312, 15.135], [9.46, 7.758, 5.831], [9.058, 0.199, 10.865], [7.792, 2.586, 6.457], [8.871, 6.288, 5.611], [6.924, 7.141, 13.527], [7.926, 1.928, 12.354], [6.318, 6.217, 10.881], [8.246, 1.367, 5.468], [1.032, 7.118, 12.133], [8.867, 2.793, 7.669], [0.237, 8.544, 11.902], [2.251, 5.004, 8.542], [7.91, 5.144, 7.992], [9.407, 5.387, 13.191], [3.472, 9.816, 8.023], [10.447, 9.151, 9.496], [1.98, 2.284, 18.52], [5.688, 9.528, 20.202], [1.465, 9.503, 23.954], [8.406, 7.853, 18.306], [3.259, 6.034, 20.313], [8.29, 4.316, 18.256], [5.624, 5.848, 19.484], [6.708, 6.004, 23.957], [3.196, 9.479, 20.368], [8.341, 2.458, 20.215], [1.78, 7.752, 22.137], [9.523, 9.508, 23.904], [9.519, 6.012, 23.911], [5.904, 7.997, 18.224], [8.416, 0.704, 18.249], [5.56, 0.755, 23.525], [4.31, 4.262, 21.944], [8.152, 6.008, 22.435], [5.652, 2.62, 19.857], [7.13, 9.528, 18.808], [4.31, 0.755, 21.939], [7.035, 4.257, 22.141], [7.159, 6.188, 18.238], [7.034, 0.756, 22.141], [0.499, 8.178, 18.053], [4.266, 6.015, 23.902], [0.264, 5.871, 19.46], [0.311, 2.731, 19.562], [5.564, 4.256, 23.528], [4.601, 0.774, 19.897], [7.034, 7.756, 22.143], [4.301, 4.309, 19.763], [1.783, 0.755, 22.137], [9.562, 0.756, 21.951], [9.522, 2.506, 23.906], [6.709, 9.506, 23.957], [1.78, 4.259, 22.131], [2.898, 9.504, 22.421], [4.267, 9.507, 23.894], [9.758, 0.768, 19.788], [1.818, 9.466, 18.867], [0.317, 0.754, 23.532], [9.561, 4.259, 21.952], [5.559, 7.756, 23.529], [1.818, 2.28, 16.525], [0.318, 4.255, 23.532], [8.32, 6.08, 20.247], [0.315, 7.753, 23.535], [3.139, 2.41, 20.293], [1.464, 6.001, 23.955], [8.434, 9.558, 20.311], [1.464, 2.508, 23.948], [9.548, 1.329, 14.415], [3.21, 0.609, 18.396], [7.487, 1.126, 14.135], [2.9, 6.006, 22.423], [8.15, 9.506, 22.433], [4.267, 2.507, 23.893], [9.554, 4.355, 19.85], [6.708, 2.506, 23.952], [3.224, 8.066, 18.227], [0.667, 0.565, 18.289], [8.152, 2.506, 22.431], [9.839, 7.684, 19.76], [2.899, 2.508, 22.419], [6.951, 6.549, 16.254], [5.835, 3.86, 17.504], [9.562, 7.753, 21.951], [2.971, 4.052, 18.307], [4.474, 7.712, 19.772], [7.087, 2.475, 18.452], [4.309, 7.755, 21.941], [1.593, 3.05, 14.082], [3.861, 4.667, 12.856], [3.772, 0.531, 13.083], [0.034, 2.485, 13.549], [4.604, 8.209, 14.316], [10.177, 9.515, 15.695], [5.487, 0.308, 13.561], [6.754, 2.141, 15.645], [5.637, 3.511, 15.796], [2.888, 0.792, 14.596], [3.052, 1.846, 12.083], [6.077, 8.969, 13.658], [0.403, 9.458, 20.277], [5.934, 0.67, 18.235], [8.481, 5.924, 11.993], [4.4, 9.819, 16.389], [2.098, 8.43, 15.248], [1.683, 5.992, 17.026]]}, "structure_after_r2SCAN": {"cell_angstrom": [10.5, 10.5, 29.0], "elements": "O O O O Si Si O Si Si Si Si O O Si O O O O Si O O O Si O O O Si Si O Si Si Si Si O O O O Si O O O Si O Si O O O O Si O O O O O O Si Si O Si O O O O O Si O O O O Si O O Hf O O O O O O O O O O O O O O Hf O Hf O Hf O O Hf O O O O O Hf Hf O Hf O O O O O Hf O Hf Hf Hf O Hf O Hf O Hf O O O O O O Hf Hf Hf O Hf O O O Hf Hf Hf O O O O Hf Hf O O Ra Al Al O Ra O O Al O O Al O O O Ra O Ra", "tags": "111001101011111101001001001001000101011101111011100000110100111010100101112111121122211222112212121121212222222112221212121211122212112121121112111111111111111111", "positions_angstrom": [[2.15, 0.909, 9.859], [9.59, 3.844, 12.982], [3.937, 3.107, 15.149], [1.158, 9.436, 7.121], [10.282, 9.322, 7.927], [7.035, 6.032, 14.867], [2.43, 7.262, 12.858], [3.871, 9.848, 6.435], [1.77, 1.986, 11.055], [7.702, 5.45, 6.386], [3.594, 0.338, 9.268], [7.371, 9.642, 14.58], [1.199, 6.129, 10.807], [7.233, 7.153, 11.892], [4.004, 7.44, 10.532], [6.021, 4.799, 14.613], [6.388, 6.367, 6.187], [0.187, 1.851, 11.729], [8.786, 3.986, 8.779], [4.925, 8.612, 6.265], [10.212, 4.706, 9.111], [4.45, 1.598, 8.756], [5.206, 7.167, 6.948], [5.859, 8.548, 11.97], [5.641, 7.363, 8.513], [8.546, 9.056, 5.347], [2.966, 7.567, 14.449], [4.771, 2.083, 7.243], [7.656, 3.997, 5.652], [1.185, 4.873, 9.756], [1.164, 9.407, 5.509], [3.706, 4.853, 7.843], [9.131, 0.048, 5.75], [4.676, 5.068, 9.175], [3.899, 6.18, 6.908], [8.617, 2.984, 10.101], [9.299, 10.493, 7.38], [8.96, 1.783, 11.167], [0.169, 6.242, 13.261], [3.154, 6.079, 15.008], [9.624, 7.906, 7.466], [9.553, 9.131, 10.87], [8.598, 5.604, 14.678], [4.388, 8.864, 11.286], [4.616, 10.058, 10.221], [0.422, 7.996, 5.101], [1.711, 3.538, 10.557], [8.202, 8.274, 11.127], [5.142, 6.522, 9.784], [3.931, 3.467, 7.011], [6.352, 2.299, 7.111], [4.395, 0.877, 6.2], [0.125, 0.099, 5.043], [2.744, 9.601, 5.25], [3.316, 9.538, 12.258], [2.495, 2.352, 15.172], [9.46, 7.758, 5.831], [9.072, 0.192, 10.831], [7.792, 2.586, 6.457], [8.871, 6.288, 5.611], [6.812, 7.164, 13.596], [7.817, 1.869, 12.269], [6.264, 6.247, 10.898], [8.246, 1.367, 5.468], [0.99, 7.084, 12.152], [8.867, 2.793, 7.669], [0.188, 8.495, 11.887], [2.251, 5.004, 8.542], [7.91, 5.144, 7.992], [9.298, 5.372, 13.229], [3.472, 9.816, 8.023], [10.41, 9.116, 9.493], [1.852, 2.455, 18.603], [5.536, 9.699, 20.363], [1.308, 9.699, 24.125], [8.28, 8.061, 18.442], [3.112, 6.237, 20.481], [8.095, 4.513, 18.461], [5.422, 5.962, 19.484], [6.551, 6.201, 24.128], [3.05, 9.68, 20.543], [8.207, 2.65, 20.416], [1.623, 7.949, 22.308], [9.366, 9.704, 24.075], [9.362, 6.208, 24.082], [5.79, 8.172, 18.379], [8.275, 0.904, 18.423], [5.403, 0.951, 23.696], [4.153, 4.458, 22.115], [7.995, 6.204, 22.606], [5.473, 2.829, 20.025], [6.988, 9.722, 18.985], [4.153, 0.951, 22.11], [6.879, 4.453, 22.312], [7.036, 6.397, 18.361], [6.878, 0.952, 22.312], [0.376, 8.358, 18.25], [4.109, 6.211, 24.073], [0.096, 6.065, 19.649], [0.148, 2.952, 19.623], [5.407, 4.453, 23.7], [4.432, 0.953, 20.049], [6.877, 7.953, 22.314], [4.095, 4.489, 19.959], [1.626, 0.951, 22.308], [9.405, 0.953, 22.122], [9.365, 2.702, 24.077], [6.552, 9.703, 24.128], [1.624, 4.455, 22.302], [2.741, 9.7, 22.592], [4.11, 9.704, 24.065], [9.614, 0.986, 19.946], [1.671, 9.661, 19.046], [0.16, 0.951, 23.703], [9.404, 4.455, 22.123], [5.403, 7.952, 23.7], [1.772, 2.403, 16.597], [0.161, 4.452, 23.703], [8.144, 6.298, 20.409], [0.158, 7.95, 23.706], [2.948, 2.574, 20.447], [1.307, 6.198, 24.126], [8.284, 9.755, 20.48], [1.308, 2.705, 24.119], [9.446, 1.287, 14.384], [3.078, 0.779, 18.528], [7.388, 1.081, 14.072], [2.744, 6.202, 22.594], [7.993, 9.703, 22.604], [4.11, 2.703, 24.064], [9.392, 4.553, 20.021], [6.552, 2.702, 24.124], [3.113, 8.286, 18.394], [0.522, 0.745, 18.444], [7.995, 2.702, 22.602], [9.695, 7.882, 19.921], [2.742, 2.704, 22.59], [6.892, 6.612, 16.346], [5.772, 3.796, 17.464], [9.406, 7.95, 22.122], [2.861, 4.198, 18.449], [4.334, 7.89, 19.91], [6.919, 2.654, 18.641], [4.152, 7.951, 22.112], [1.479, 3.044, 14.104], [3.731, 4.682, 12.924], [3.649, 0.514, 13.132], [-0.076, 2.483, 13.582], [4.452, 8.298, 14.409], [10.054, 9.612, 15.914], [5.38, 0.302, 13.513], [6.619, 2.138, 15.477], [5.552, 3.506, 15.769], [2.788, 0.82, 14.654], [2.964, 1.836, 12.119], [5.937, 8.976, 13.732], [0.262, 9.668, 20.46], [5.788, 0.848, 18.421], [8.371, 5.958, 12.056], [4.328, 9.958, 16.498], [1.947, 8.443, 15.332], [1.664, 6.211, 17.234]]}, "run_times": ["melt and quench of 2 cells with the learned potential PET-MAD, 64 runs (162 atoms): 1,942 to 4,843 s each on 4 vCPUs (AMD EPYC, Intel Xeon).", "r²SCAN relaxation, 128 runs (162 atoms): 213 to 3,487 s each on 16 vCPUs (AMD EPYC, Intel Xeon).", "HSE06 single point, 4 runs (162 atoms): 489 to 642 s each on 16 vCPUs (AMD EPYC)."]}